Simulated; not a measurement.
{"formula": "CaHfO3", "space_group": "I4/mcm", "property": "band gap under pressure", "method": {"name": "r²SCAN, from cells of slightly less and more volume with the shape and atoms relaxed, at 0 K", "program": "dft", "known_error": "In our tests of r²SCAN on nine mostly stiff crystals without moments, the gap's dE/d ln V was on average 1.0 eV from the measured one and its dE/dP 7 meV per GPa, though a soft crystal's error per GPa can be many times that."}, "notes": ["The slopes leave out spin–orbit coupling, which can change them.", "The remaining notes are on the crystal's structure and ground state.", "The gap in r²SCAN is typically 20 to 30% too narrow, by our tests.", "With spin–orbit coupling a gap in r²SCAN is usually too narrow, so it needn't be nearer the real one than the gap without."], "caution": "Some of these results are doubtful; see the notes after them.", "structure": {"cell": {"a": 5.623, "c": 8.185}, "sites": [["Ca", "4b", 0, 0.5, 0.25], ["Hf", "4c", 0, 0, 0], ["O", "4a", 0, 0, 0.25], ["O", "8h", 0.1758, 0.6758, 0]], "relaxed_in": "r²SCAN", "starting_structure": "a calculated one from the Open Quantum Materials Database"}, "values": {"gap_slope_with_pressure_meV_per_GPa": 2.7, "gap_slope_with_log_volume_eV": -0.44, "least_direct_gap_slope_with_log_volume_eV": -0.51, "hydrostatic_bulk_modulus_GPa": 166}, "ground_state": {"method": "r²SCAN", "program": "dft", "energy_above_hull_meV_per_atom": 64, "band_gap_eV": 4.72, "band_gap_with_spin_orbit_eV": 4.6, "magnetic_order": "none"}, "notes_on_the_results": {"notes": ["With 2% less and more volume (steps of 0.02 in ln V), and the shape and atoms relaxed, the pressure changes by +3.47 and −3.18 GPa, which is a bulk modulus of 166 GPa. Each 1% of volume changes a by 0.39% and c by 0.22%.", "The r²SCAN gap changes by +6 meV when squeezed and by −12 meV when stretched, so dE/d ln V is −0.44 eV and dE/dP is 2.7 meV per GPa. The two sides differ, so that slope is rough.", "The least direct gap changes by +9 meV when squeezed and by −12 meV when stretched, so its dE/d ln V is −0.51 eV and its dE/dP is 3.1 meV per GPa.", "A small strain leads to a lower energy, so the structure may be unstable, and these results are for it with its symmetry kept.", "A slope of under 1 eV in the volume is within the method's error, so even its sign is unsure.", "The remaining notes are on the crystal's structure and ground state.", "The crystal lies 64 meV per atom above another structure of this formula, one from the Materials Project in space group Pnma."]}, "run_times": {"this_property": ["r²SCAN relaxation in a fixed cell, 5 runs (10 atoms, 7×7×7 k-mesh): from 6 s (1 step) to 9 s (3 steps) on 16 vCPUs (AMD EPYC), summing to 38 s.", "r²SCAN single point with band energies, 3 runs (10 atoms, 75 k-points): from 9 s to 20 s (both of those: bands at 37 k-points) on 4 vCPUs, summing to 45 s.", "Together these used 13 vCPU-minutes."]}}